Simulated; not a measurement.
{"formula": "CsTlPu2Cl8", "space_group": "P2/m", "property": "effective masses", "method": {"name": "r²SCAN+rVV10 without spin–orbit coupling or phonons, as the bare bands' conductivity masses, averaged over each edge's carriers at 300 K", "program": "The DFT code and BoltzTraP2 26.3.1"}, "notes": ["A carrier's mass is the harmonic mean over directions.", "The distance to the next band is the least at one k-point, among the states within 0.1 eV of the edge.", "The moments are held in their order, which a real crystal may have lost at 300 K. Another order, even of nearly the same energy, can halve or double a heavy mass.", "Values are capped at 50 mₑ. A heavier mass is only rough, and the interpolation's noise can make it far too light.", "In reality an actinide's 5f bands are much changed by spin–orbit coupling and by correlation, which are left out, so the figures for any edge that is made of them are only a rough guide.", "Coordinates of k are in the reciprocal axes of the conventional cell.", "The remaining notes are on the crystal's structure and ground state.", "A partly filled 5f shell has several states in r²SCAN, and a calculation can end in one that is up to 0.1 eV per atom above the lowest, with another gap and another ranking of the magnetic orders.", "r²SCAN puts the filled 5f levels of plutonium too high and the empty ones too low, so the real gap may be much wider than r²SCAN's, as it was by 1.5 to 2 eV in our tests of three dioxides.", "With spin–orbit coupling a gap in r²SCAN+rVV10 is usually too narrow, so it needn't be nearer the real one than the gap without.", "r²SCAN+rVV10 can choose the wrong magnetic order, or give one to a crystal that really has none."], "caution": "Some of these results are doubtful; see the notes after them.", "values": {"electron_mass_mₑ": "over 50", "electron_masses_by_direction_mₑ": {"along b": 31, "at 11° from [10−1]": "over 50", "at 6° from [101]": "over 50"}, "electron_density_of_states_mass_mₑ": 21, "effective_density_of_conduction_states_at_300_K_per_cm3": 2.4e+21, "conduction_bottom_at": "zone-boundary point k = (0.5, 0, 0.5)", "distance_to_the_next_conduction_band_of_its_spin_eV": 0.16, "hole_mass_mₑ": "over 50", "hole_masses_by_direction_mₑ": {"along a": "over 50", "normal to the ab plane": "over 50", "along b": "over 50"}, "hole_density_of_states_mass_mₑ": 29, "effective_density_of_valence_states_at_300_K_per_cm3": 3.9e+21, "valence_top_at": "zone-boundary point k = (0, 0.5, 0)", "distance_to_the_next_valence_band_of_its_spin_eV": 0.08}, "structure": {"cell": {"a": 5.941, "b": 8.58, "c": 7.98, "beta": 88.03}, "sites": [["Cs", "1a", 0, 0, 0], ["Tl", "1b", 0, 0.5, 0], ["Pu", "2l", 0.5, 0.2537, 0.5], ["Cl", "2m", 0.2474, 0, 0.6108], ["Cl", "2n", 0.2419, 0.5, 0.6228], ["Cl", "4o", 0.2951, 0.2647, 0.2092]], "relaxed_in": "r²SCAN+rVV10", "starting_structure": "a calculated one from the Alexandria database"}, "ground_state": {"method": "r²SCAN+rVV10", "program": "dft", "energy_above_hull_meV_per_atom": 104, "magnetic_order": "antiferromagnetic"}, "notes_on_the_results": {"notes": ["The conduction band comes within 0.02 eV of its bottom at Γ too.", "Electrons, whose edge lies at the zone-boundary point k = (0.5, 0, 0.5): 30.8 mₑ along b, 310 at 11° from [10−1] and 1400 at 6° from [101], with a harmonic mean of 83. Their band comes within 0.02 eV of that edge at Γ, where the gap counts as direct. Their density-of-states mass, with all bands and valleys, is 20.9 mₑ. At the edge's own wavevector, the next band of its spin lies 0.22 eV higher. Among the states within 0.1 eV of the edge, that vertical distance falls to about 0.16 eV.", "The valence band comes within 0.02 eV of its top at Γ too.", "Holes, whose edge lies at the zone-boundary point k = (0, 0.5, 0): 280 mₑ along a, 19000 normal to the ab plane and 25000 along b, with a harmonic mean of 820. Their band comes within 0.02 eV of that edge at Γ, where the gap counts as direct. Their density-of-states mass, with all bands and valleys, is 29.1 mₑ. At the edge's own wavevector, the next band of its spin lies 0.13 eV lower. Among the states within 0.1 eV of the edge, that vertical distance falls to about 0.08 eV.", "HSE06 puts the valence top at zone-boundary point k = (0.5, 0, 0.5), so the holes' masses may differ from these.", "The gap of these bands, 1.10 eV, is well under HSE06's, 3.61, so their edges may be other states than the real ones, or have other shapes.", "The remaining notes are on the crystal's structure and ground state.", "The ground state's moments on plutonium are the spins alone, without the orbital moments that spin–orbit coupling brings. The real moments on plutonium, and their order, may be quite different, or they may vanish."], "on_the_method": {"known_error": "We have no test on magnets or on bands as narrow as its electrons' and holes', whose masses depend strongly on the functional, and whose real carriers often hop as small polarons."}}, "run_times": {"this_property": ["r²SCAN+rVV10 single point with band energies, 5 runs (12 atoms, 112 k-points, spin-polarised): from 93 s (bands at 1 k-point) to 3.5 min (bands at 320 k-points) on 16 vCPUs (Intel Xeon), summing to 13 min.", "BoltzTraP2, band interpolation and Boltzmann transport (12 atoms, 12 bands, 48 irreducible k-points): 3 s on 4 vCPUs (AMD EPYC).", "Together these used 3.4 vCPU-hours."]}}